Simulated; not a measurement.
{"material": "amorphous Si₉₀Li₅Ti₅ oxide", "family": "silicate glasses and oxynitrides", "design": {"base": "Si", "second": "Ti", "second_percent": 5, "third": "Li", "third_percent": 5, "fourth": null, "fourth_percent": 0, "nitrogen": 0}, "nominal_atomic_percent": {"Li": 1.71, "O": 65.81, "Si": 30.77, "Ti": 1.71}, "method": "The learned potential PET-MAD-S 1.6 cooled 6 melts of about 100 atoms (starting temperature 4500 K) at 99 to 120 K/ps, with its pressure corrected to DFT's, to 45% of their starting temperature, and then to 300 K in a few ps. r²SCAN+rVV10 then relaxed each glass's atoms and volume at 0 K. Springs kept the hot anions from pairing. So fast a quench leaves more disorder than a real glass has, and the composition may really crystallise or unmix. VASP then calculated the cells in r²SCAN+rVV10 at one k-point, without spin. A cell counts as relaxed if no force is over 0.15 eV/Å. A learned potential proposes how the ions follow a strain or a field, and directions in which it slides are pinned. That can leave one cell's modulus a fifth too high. The moduli are Voigt's averages, an upper bound. Neighbours are counted within 1.32 times the cation's usual distance to its three nearest anions, and their means are over the cations. The mean bond length averages each kind of bond's median. The formation energy is from the elements' crystals and molecules, whose runs had their own cutoff and k-meshes, with no correction. The electrons' responses are plain r²SCAN's. The spectrum is of independent electrons on a finer mesh, with the empty bands raised by HSE06's shift. Tauc's line is fitted where α is 30,000 to 100,000 per cm, and no gap is given where it ends well below the cells' lowest transitions. The index is at 633 nm, from ε∞ in a finite field, with that spectrum's dispersion.", "check_against_measurements": {"summary": "Against measurements on dense films and bulk glasses of oxides and oxynitrides, this method's mean error, and its root-mean-square error in a change, were: density 1% low and 5% (45 cases); Young's modulus 18% low and 21% (29 cases); index 1% high and 3% (34 cases); dielectric constant κ 3% low and 37% (76 cases); Tauc gap 13% low and 23% (31 cases, and 1 with no value). Over amorphous materials of all sorts, they were 1% high and 2% for 50 bond lengths, and 1% high and 13% for 53 coordination numbers. No formation energy or thermal conductivity was compared.", "properties": {"density": {"bar": "met", "least_change_taken_as_resolved": "12%"}, "Young's modulus": {"bar": "missed, with an error in a change of 21% (23% among films), against a bar of 11% and 64% for predicting no change", "least_change_taken_as_resolved": "26%"}, "refractive index": {"bar": "missed, with an error in a change of 4.1% among films, against a bar of 3.5% and 19% for predicting no change", "least_change_taken_as_resolved": "7%"}, "dielectric constant κ": {"bar": "missed, with an error in a change of 37% (45% among films), against a bar of 15% and 90% for predicting no change", "least_change_taken_as_resolved": "57%"}, "Tauc gap": {"bar": "missed, with an error in a change of 23%, against a bar of 9% and 39% for predicting no change", "least_change_taken_as_resolved": "26%"}, "mean bond length": {"bar": "missed, with an error in a change of 2.7% among films, against a bar of 2% and 22% for predicting no change", "least_change_taken_as_resolved": "4%"}, "mean coordination number": {"bar": "missed, with an error in a change of 13% (15% among films), against a bar of 10% and 69% for predicting no change", "least_change_taken_as_resolved": "17%"}}}, "density_g_per_cm3": {"mean": 2.281, "standard_error": 0.037, "cells": 6}, "youngs_modulus_gpa": {"mean": 66.733, "standard_error": 4.318, "cells": 6}, "refractive_index": {"mean": 1.503, "standard_error": 0.011, "cells": 4}, "static_dielectric_constant": {"mean": 4.35, "standard_error": 0.074, "cells": 4}, "tauc_gap_ev": {"mean": 4.813, "standard_error": 0.277, "cells": 4}, "mean_coordination": {"mean": 4.019, "standard_error": 0.029, "cells": 6}, "mean_bond_length_angstrom": {"mean": 1.651, "standard_error": 0.007, "cells": 6}, "formation_energy_ev_per_atom": {"mean": -2.966, "standard_error": 0.008, "cells": 6}, "reuss_lower_bound_on_youngs_modulus_gpa": 56.447, "neighbours": {"Li": {"O": {"number": 3.8, "median_distance_angstrom": 2.066}}, "O": {"Li": {"number": 0.096, "median_distance_angstrom": 2.066}, "Si": {"number": 1.882, "median_distance_angstrom": 1.62}, "Ti": {"number": 0.108, "median_distance_angstrom": 1.819}}, "Si": {"O": {"number": 4.016, "median_distance_angstrom": 1.62}}, "Ti": {"O": {"number": 4.3, "median_distance_angstrom": 1.819}}}, "spectrum": {"note": "Near and below the gap it includes the defect states that so fast a quench leaves.", "photon_energy_ev": [3.8, 4.3, 4.8, 5.3, 5.8, 6.3, 6.8, 7.3, 7.8], "epsilon_2": [0.0, 0.0, 0.001, 0.011, 0.018, 0.158, 0.267, 0.347, 0.438]}, "notes_on_the_results": {"remarks": ["HSE06's highest filled and lowest empty levels at Γ, which may be a defect's, lie 4.45, 4.98, 5.08, 5.13 eV apart in the cells. It puts the six levels on each side of the gap 1.34 eV further apart, on average, than r²SCAN does.", "Tauc's line is fitted to the cells' mean r²SCAN spectrum of independent electrons, raised by that much, where α is 30,000 to 100,000 cm⁻¹. α first reaches 10,000 cm⁻¹ at 6.05 eV and 100,000 cm⁻¹ at 7.65 eV.", "The cells' own indices are 1.476, 1.495, 1.523, 1.518, and those cells' mean density is 2.319 g/cm³."]}, "run_times": ["melt and quench on the learned potential PET-MAD-S 1.6 (with VASP's single points, to correct its pressure), 6 runs (99 to 102 atoms): 5,130 to 7,231 s each on 4 vCPUs (AMD EPYC).", "r²SCAN+rVV10 relaxation in VASP, 6 runs (99 to 102 atoms): 412 to 1,888 s each on 16 vCPUs (AMD EPYC).", "r²SCAN response to a field in VASP, 4 runs (99 to 102 atoms): 624 to 1,964 s each on 16 vCPUs (AMD EPYC, Intel Xeon).", "r²SCAN response to a field in VASP (again, by damped steps, as the Born charges had missed their sum rule), 3 runs (99 to 102 atoms): 1,707 to 4,726 s each on 16 vCPUs (AMD EPYC).", "r²SCAN+rVV10 force constants in VASP, 4 runs (99 to 102 atoms): 516 to 1,578 s each on 16 vCPUs (AMD EPYC).", "r²SCAN+rVV10 elastic constants in VASP, 6 runs (99 to 102 atoms): 992 to 1,602 s each on 16 vCPUs (AMD EPYC).", "HSE06 levels in VASP, 4 runs (99 to 102 atoms): 181 to 258 s each on 16 vCPUs (AMD EPYC).", "r²SCAN optical spectrum in VASP, 4 runs (99 to 102 atoms): 594 to 1,040 s each on 16 vCPUs (AMD EPYC)."]}